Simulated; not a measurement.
{"material": "amorphous Nd₀.₇Al₀.₃O₁.₅ on GaN", "family": "amorphous insulators on GaN and silicon carbide", "design": {"channel": "GaN", "host": "Nd", "guest": "Al", "share": 0.3, "nitrogen": 0}, "what": "one cell of amorphous Nd₀.₇Al₀.₃O₁.₅", "formula": "Al12Nd28O60", "method": "Quenched from the melt with the learned potential PET-MAD, which also gave the vibrations, and relaxed with its cell in r²SCAN (our DFT code). The gap with vibrations is from one snapshot, so its difference from the gap at rest is noisy. A gap is at Γ. It passes over one filled level for every 20 anions, and up to as many empty ones that are spread over fewer than ten atoms. The optical permittivity is from r²SCAN in VASP.", "check_against_measurements": {"summary": "Barriers for holes were compared with 18 photoemission values from three groups, mostly of simple oxides on GaN. A change of insulator within one group's values was 0.63 eV off, against 1.03 eV for predicting no change, but among the metal oxides alone it was hardly better than predicting no change. Barriers for electrons failed the same check (1.6 eV off, no better than no change), and oxynitrides, the interface's own dipole and the other properties are unchecked.", "properties": {"barrier for holes": {"bar": "missed, with an error in a change of 0.63 eV, where 0.5 was allowed and predicting no change gives 1.03", "least_change_taken_as_resolved": "0.65 eV"}}, "failed": {"barrier for electrons": "an error in a change of 1.63 eV, against a bar of 0.50 and 1.60 for predicting no change"}}, "known_limit": "Against 12 measured cases on GaN and SiC, ten of this method's conduction edges were within about 0.8 eV, as often high as low. MgO's was about 3 eV too low, and that of an oxide of Al and Ti 1.5 eV too high. So a change in the barrier for electrons between insulators was no better than predicting none. Where our DFT code holds a lanthanide's 4f shell in the core, it uses pslibrary's PAW files with an added f projector. That projector was set by agreement with VASP, so a repeat in VASP isn't wholly independent.", "caveats": ["The learned potential treated Nd as La. DFT has Nd with its 4f shell in the core, so the edges leave out any 4f levels.", "By our own rule, a cell is partly crystallised if its cations' strongest Bragg peak is over half a perfect crystal's. Glassy ones have 0.15 to 0.4 of it, and some lie between.", "The hybrid's gaps of these glasses can miss those of real films by about 2 eV either way. Silica's is 9.9 eV against a measured 8.9 (Afanas'ev and Stesmans, 2000), and MgO's barriers on GaN are 2.3 eV for holes and 0.1 for electrons, against a measured 1.2 and 2.8 (Supardan and colleagues, 2019)."], "quench_ps": 13.8, "partly_crystallised": false, "density_g_cm3": 5.727, "optical_permittivity_zz": 3.674, "gap_ev": {"r2scan": 4.067, "hse06": 5.037, "dielectric_dependent_pbe0": 5.97, "dielectric_dependent_pbe0_with_vibrations": 5.73}, "cations": {"Al": {"anions_around": 4.083, "median_bond_angstrom": 1.775}, "Nd": {"anions_around": 6.536, "median_bond_angstrom": 2.429}}, "largest_force_left_ev_angstrom": 0.05, "structure_from_learned_potential": {"lattice_angstrom": [[11.75, 0.0, 0.0], [0.0, 11.75, 0.0], [0.0, 0.0, 11.75]], "sites_fractional": [["Al", 0.6235, 0.9446, 0.3083], ["O", 0.891, 0.1028, 0.9954], ["O", 0.654, 0.0362, 0.9333], ["Nd", 0.7814, 0.3606, 0.3946], ["Al", 0.1992, 0.49, 0.1188], ["Nd", 0.2389, 0.0252, 0.6755], ["Nd", 0.706, 0.7753, 0.0525], ["Nd", 0.8241, 0.63, 0.5241], ["O", 0.5737, 0.3248, 0.7252], ["O", 0.01, 0.3387, 0.8133], ["O", 0.439, 0.582, 0.4772], ["Nd", 0.0752, 0.0739, 0.3713], ["O", 0.7771, 0.9184, 0.3478], ["Nd", 0.3515, 0.8537, 0.3987], ["O", 0.2557, 0.3981, 0.2202], ["Nd", 0.5426, 0.1405, 0.656], ["Nd", 0.3399, 0.6626, 0.6462], ["O", 0.5727, 0.8251, 0.3981], ["Al", 0.2597, 0.2656, 0.5082], ["Nd", 0.5093, 0.2078, 0.3215], ["O", 0.6531, 0.95, 0.1538], ["O", 0.8226, 0.3199, 0.1909], ["Nd", 0.9221, 0.576, 0.2241], ["O", 0.1011, 0.1838, 0.1574], ["Nd", 0.0803, 0.0118, 0.0351], ["Al", 0.4869, 0.4147, 0.8036], ["O", 0.4305, 0.8294, 0.586], ["O", 0.9258, 0.5218, 0.6618], ["Nd", 0.7912, 0.0818, 0.5078], ["Al", 0.5864, 0.0595, 0.0672], ["Al", 0.2189, 0.2524, 0.2253], ["O", 0.6399, 0.9614, 0.6024], ["Nd", 0.1848, 0.4397, 0.8499], ["O", 0.8696, 0.5029, 0.0315], ["Al", 0.8923, 0.8456, 0.2875], ["Al", 0.3672, 0.0302, 0.1729], ["O", 0.1443, 0.8283, 0.9645], ["Nd", 0.6729, 0.392, 0.0696], ["O", 0.754, 0.57, 0.3365], ["O", 0.2856, 0.563, 0.022], ["Nd", 0.4535, 0.9014, 0.8868], ["O", 0.7389, 0.5669, 0.7997], ["O", 0.6549, 0.7266, 0.6209], ["O", 0.4436, 0.7869, 0.0504], ["O", 0.658, 0.0893, 0.3451], ["Nd", 0.0407, 0.4009, 0.567], ["Nd", 0.2514, 0.5519, 0.3729], ["O", 0.1162, 0.4101, 0.0288], ["O", 0.5694, 0.4021, 0.3343], ["O", 0.6121, 0.5965, 0.1085], ["O", 0.9556, 0.4759, 0.4121], ["O", 0.1793, 0.8389, 0.711], ["Nd", 0.5642, 0.6099, 0.3072], ["O", 0.2434, 0.9477, 0.1817], ["O", 0.899, 0.7647, 0.6732], ["Nd", 0.9222, 0.626, 0.8456], ["Al", 0.7706, 0.1301, 0.9043], ["O", 0.7034, 0.4709, 0.5561], ["O", 0.7978, 0.0943, 0.7587], ["O", 0.2028, 0.9585, 0.4788], ["O", 0.8524, 0.7539, 0.1751], ["O", 0.3469, 0.4071, 0.7597], ["O", 0.4025, 0.2183, 0.5193], ["O", 0.8966, 0.1659, 0.3673], ["O", 0.2489, 0.4153, 0.5201], ["O", 0.9509, 0.7507, 0.3896], ["Nd", 0.2556, 0.7552, 0.1185], ["O", 0.5093, 0.5597, 0.745], ["Al", 0.1881, 0.762, 0.8387], ["Al", 0.5764, 0.8351, 0.5507], ["O", 0.1323, 0.5981, 0.2004], ["Nd", 0.7769, 0.3794, 0.724], ["O", 0.839, 0.7933, 0.9131], ["Nd", 0.0559, 0.8202, 0.5527], ["O", 0.9756, 0.9595, 0.2272], ["O", 0.409, 0.0431, 0.7557], ["O", 0.5199, 0.4199, 0.9465], ["Nd", 0.5139, 0.4141, 0.5408], ["O", 0.3389, 0.7386, 0.8392], ["O", 0.3602, 0.6921, 0.2791], ["Nd", 0.8119, 0.106, 0.2032], ["O", 0.1968, 0.2317, 0.3751], ["O", 0.6469, 0.2363, 0.513], ["O", 0.6201, 0.1897, 0.1304], ["O", 0.3441, 0.1742, 0.2033], ["Nd", 0.9939, 0.1547, 0.7288], ["O", 0.4429, 0.0296, 0.044], ["O", 0.4632, 0.9911, 0.2855], ["Al", 0.6288, 0.6502, 0.7488], ["O", 0.1291, 0.626, 0.8071], ["O", 0.8888, 0.2767, 0.5873], ["Nd", 0.7722, 0.8834, 0.7558], ["O", 0.1254, 0.068, 0.8444], ["O", 0.7625, 0.2801, 0.9174], ["O", 0.9765, 0.012, 0.5645], ["Nd", 0.4652, 0.6132, 0.9651], ["O", 0.1593, 0.2076, 0.606], ["O", 0.6032, 0.764, 0.8477], ["Nd", 0.951, 0.3155, 0.0238], ["O", 0.2174, 0.7032, 0.4957]]}, "structure_after_r2scan": {"lattice_angstrom": [[11.827, 0.065, 0.082], [0.065, 11.466, -0.034], [0.082, -0.034, 11.382]], "sites_fractional": [["Al", 0.6221, 0.9439, 0.3099], ["O", 0.89, 0.1045, 0.9988], ["O", 0.6555, 0.0349, 0.9241], ["Nd", 0.7825, 0.3615, 0.3906], ["Al", 0.2003, 0.489, 0.1147], ["Nd", 0.236, 0.025, 0.6811], ["Nd", 0.7067, 0.7716, 0.0524], ["Nd", 0.8281, 0.6333, 0.5195], ["O", 0.5767, 0.3164, 0.7324], ["O", 0.0041, 0.3393, 0.8108], ["O", 0.4359, 0.5751, 0.4772], ["Nd", 0.0723, 0.0822, 0.3717], ["O", 0.7773, 0.9218, 0.3505], ["Nd", 0.3532, 0.8487, 0.4051], ["O", 0.2646, 0.4005, 0.2184], ["Nd", 0.5354, 0.1397, 0.6505], ["Nd", 0.3337, 0.6504, 0.6464], ["O", 0.5752, 0.8177, 0.3972], ["Al", 0.2598, 0.277, 0.518], ["Nd", 0.509, 0.2127, 0.3132], ["O", 0.6542, 0.949, 0.1503], ["O", 0.8214, 0.318, 0.1852], ["Nd", 0.9263, 0.5797, 0.2219], ["O", 0.1034, 0.1841, 0.1623], ["Nd", 0.0794, 0.0099, 0.0408], ["Al", 0.4851, 0.4062, 0.8117], ["O", 0.4321, 0.8195, 0.5908], ["O", 0.9217, 0.5229, 0.6605], ["Nd", 0.7915, 0.0831, 0.5093], ["Al", 0.5864, 0.0614, 0.0616], ["Al", 0.2201, 0.2549, 0.2289], ["O", 0.635, 0.9643, 0.6034], ["Nd", 0.181, 0.4296, 0.8418], ["O", 0.8781, 0.5074, 0.0287], ["Al", 0.8936, 0.8479, 0.2873], ["Al", 0.3677, 0.0258, 0.1737], ["O", 0.1357, 0.8217, 0.97], ["Nd", 0.6779, 0.3992, 0.0645], ["O", 0.7546, 0.5737, 0.3305], ["O", 0.2822, 0.5668, 0.0154], ["Nd", 0.4546, 0.8983, 0.8835], ["O", 0.7382, 0.559, 0.8115], ["O", 0.6634, 0.7272, 0.6246], ["O", 0.4311, 0.7907, 0.0531], ["O", 0.6531, 0.0914, 0.3488], ["Nd", 0.0344, 0.4004, 0.5613], ["Nd", 0.2568, 0.5506, 0.3713], ["O", 0.1208, 0.4018, 0.0269], ["O", 0.5741, 0.4019, 0.3333], ["O", 0.6095, 0.5999, 0.1066], ["O", 0.9504, 0.4766, 0.406], ["O", 0.174, 0.8386, 0.7117], ["Nd", 0.5642, 0.6088, 0.3097], ["O", 0.2404, 0.9494, 0.1796], ["O", 0.9021, 0.7694, 0.6647], ["Nd", 0.923, 0.6229, 0.8439], ["Al", 0.773, 0.1294, 0.9017], ["O", 0.7038, 0.4795, 0.5573], ["O", 0.8063, 0.0884, 0.7534], ["O", 0.2037, 0.9633, 0.4776], ["O", 0.8565, 0.7572, 0.1702], ["O", 0.35, 0.4011, 0.7588], ["O", 0.4054, 0.2331, 0.5148], ["O", 0.8922, 0.1713, 0.365], ["O", 0.2351, 0.4297, 0.5367], ["O", 0.9543, 0.7491, 0.3879], ["Nd", 0.2519, 0.7547, 0.1211], ["O", 0.5099, 0.5551, 0.7468], ["Al", 0.1863, 0.7577, 0.8403], ["Al", 0.5762, 0.8314, 0.5538], ["O", 0.1324, 0.5971, 0.2038], ["Nd", 0.7762, 0.3751, 0.7188], ["O", 0.8376, 0.7906, 0.9103], ["Nd", 0.0594, 0.8245, 0.5491], ["O", 0.9758, 0.9649, 0.2283], ["O", 0.4049, 0.043, 0.7544], ["O", 0.5146, 0.4169, 0.958], ["Nd", 0.5255, 0.414, 0.5465], ["O", 0.3374, 0.7389, 0.8366], ["O", 0.364, 0.6903, 0.2784], ["Nd", 0.8081, 0.105, 0.2031], ["O", 0.189, 0.2457, 0.3837], ["O", 0.6589, 0.2424, 0.5208], ["O", 0.6201, 0.1943, 0.1269], ["O", 0.3442, 0.1726, 0.2112], ["Nd", 0.9943, 0.1522, 0.7261], ["O", 0.4446, 0.0322, 0.0403], ["O", 0.4632, 0.9869, 0.2886], ["Al", 0.6315, 0.6431, 0.7518], ["O", 0.1313, 0.6181, 0.8007], ["O", 0.8913, 0.2718, 0.5842], ["Nd", 0.7692, 0.8806, 0.7537], ["O", 0.1221, 0.0679, 0.848], ["O", 0.7664, 0.2835, 0.9131], ["O", 0.9808, 0.0173, 0.5569], ["Nd", 0.4606, 0.6142, 0.9653], ["O", 0.1637, 0.212, 0.6191], ["O", 0.6019, 0.7609, 0.854], ["Nd", 0.9519, 0.3146, 0.0214], ["O", 0.2177, 0.7054, 0.4928]]}, "run_times": ["r²SCAN and HSE06 on the channel's crystal in our DFT code (4 atoms): 11 s on 16 vCPUs (Intel Xeon).", "melt, quench and vibrations of the glass with PET-MAD, 6 runs (100 atoms): 1,075 to 3,062 s each on 4 vCPUs (AMD EPYC, Intel Xeon).", "r²SCAN relaxation of the glass in our DFT code, 6 runs (100 atoms): 158 to 390 s each on 16 vCPUs (AMD EPYC, Intel Xeon).", "levels of the glass in our DFT code, once with HSE06 and twice with dielectric-dependent PBE0, 6 runs (100 atoms): 225 to 413 s each on 16 vCPUs (AMD EPYC, Intel Xeon).", "melt and quench of the insulator on the channel with PET-MAD, 10 runs (277 atoms): 815 to 1,832 s each on 16 vCPUs (AMD EPYC, Intel Xeon).", "r²SCAN relaxation of the stack in our DFT code, 10 runs (367 atoms): 494 to 1,113 s each on 16 vCPUs (Intel Xeon)."]}